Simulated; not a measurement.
{"site": "a vacancy of O", "place": "6.1 Å into the amorphous SiO₂ from interface 1, amorphous Al₂O₃ under amorphous SiO₂", "stack": "amorphous Al₂O₃ on amorphous SiO₂", "model": "The clean cell has 235 atoms and is 11.0 × 11.0 Å in the plane. It repeats 11 Å of amorphous Al₂O₃ and 13 Å of amorphous SiO₂, with no vacuum. The periodic stack has 11 Å of amorphous Al₂O₃ and 13 Å of amorphous SiO₂, with two abrupt interfaces and no hydrogen. Both glasses were melted and quenched together, with walls to keep their cations from mixing, on the learned potential NEP89, and then annealed on the learned potential PET-MAD, while a restraint kept the layers from polarising along the normal. This one was chosen from 8 that r²SCAN relaxed, by their energies, gaps, built-in fields and odd coordinations. r²SCAN aged it by keeping whichever of 140 local disturbances lowered it, and relaxed its atoms and its period at a fixed area. It is one model of many possible local structures.", "method": "Plane-wave PAW DFT in our DFT code, with waves that fade out about a cutoff of 510 eV and end at 561, the one k-point (¼, ¼, ¼) and 0.01 eV of Gaussian smearing. A model of springs sketched routes for this step, with its possible partners and the sides from which they meet. PET-MAD and another learned potential followed those, and proposed 5 routes. The meta-GGA r²SCAN took a single point at each one's top, and relaxed the ends of each, with all atoms free in a fixed lattice. It ran a climbing-image nudged elastic band of five inner images on 3 of them, and the one with about the lowest top is given, with a preference for the named bonds and for low ends. The screened hybrid HSE06 then relaxed that route's ends and band again. The values in the double range-separated hybrid HISS and the long-range corrected hybrid LC-ωPBE are single points on HSE06's structures. The values in r²SCAN+rVV10 and the GGA RPBE are single points on r²SCAN's structures. The periodic images of each stage's fitted dipole are removed by this study's own model of layered dielectrics. Every functional's start, top and end were solved with a search for lower electronic states. This is one step at one site of one model, and another mechanism can be lower. The energies have no vibrations, tunnelling or temperature.", "known_errors": "Against 10 measured activation energies of H₂'s reaction with dangling bonds and of the H's loss, with zero-point terms, HSE06 was 0.35 eV off on average (16% of their size). That missed our marks, but beat predicting no change between like cases. The others' mean misses were: HISS 0.36 eV (17%), r²SCAN 0.39 eV (18%). At the Si and Ge of a channel, its barriers counted from H₂ in the gas were on average 0.33 eV too low (21%), and its energies to free an H atom 0.48 eV too high (18%). Some of the measured barriers count from H₂ dissolved in the oxide, which could move that first error by 0.1 eV (6%) either way. Those are all in Si, SiGe, SiC or SiO₂, and no other material's, passivant's or step's energy was checked. In 162 cases drawn at random, a wider search from another seed found a top over 0.1 eV lower in r²SCAN for 11, by up to 1.05 eV (65% of its barrier). In 124 cases, VASP's r²SCAN barrier on the same structures differed by 0.01 eV on average (0.9%). A site alone was relaxed once from the clean stack's structure, with no search for lower forms. ", "notes": ["The path was begun for the named step, so a more direct one between these ends can be much lower.", "In HSE06 and r²SCAN the step between the relaxed ends differs from its name, as Si146–Si158 is parted at both ends.", "In r²SCAN an atom over 5 Å away moves by over 0.4 Å between the ends, so the energies may include a change in the stack itself.", "In r²SCAN the start lies under 0.03 eV below the top, and so is hardly a minimum."], "conventions": "The reaction energy is the end's less the start's. Each is this route's own local minimum, with the reactants or the products side by side, and their lowest form can lie well under it. Atoms keep their numbers in the clean stack, but for added ones and the site's own H, which follow those, and z runs across the layers. Each near atom is given in one periodic image, so a bond may cross the cell's edge. An IAO charge is an atom's charge in our DFT code's intrinsic atomic orbitals.", "bonds_in_HSE06": {"formed": ["Si146–H236"]}, "barrier_eV": {"HSE06": 0.06, "HISS": 0.07, "LC-ωPBE": 0.08, "r²SCAN": 0.01, "r²SCAN+rVV10": 0.02, "RPBE": 0.09}, "reverse_barrier_eV": {"HSE06": 3.45, "HISS": 3.62, "LC-ωPBE": 3.59, "r²SCAN": 3.45, "r²SCAN+rVV10": 3.42, "RPBE": 3.2}, "reaction_energy_eV": {"HSE06": -3.38, "HISS": -3.56, "LC-ωPBE": -3.51, "r²SCAN": -3.44, "r²SCAN+rVV10": -3.4, "RPBE": -3.12}, "eV over the neutral site alone and a free H atom": {"start": {"HSE06": 0.02, "HISS": 0.01, "LC-ωPBE": 0.03, "r²SCAN": -0.07, "r²SCAN+rVV10": -0.14, "RPBE": 0.09}, "top": {"HSE06": 0.08, "HISS": 0.08, "LC-ωPBE": 0.11, "r²SCAN": -0.06, "r²SCAN+rVV10": -0.12, "RPBE": 0.17}, "end": {"HSE06": -3.37, "HISS": -3.54, "LC-ωPBE": -3.48, "r²SCAN": -3.51, "r²SCAN+rVV10": -3.54, "RPBE": -3.03}}, "agreement_of_the_functionals": {"spread_of_the_barrier": "0.08 eV, or 133% of HSE06's barrier", "all_give_the_reaction_energy_one_sign": true}, "paths": {"HSE06": {"distance_along_it_angstrom": [0.0, 0.71, 1.49, 2.57, 3.7, 4.89, 6.04], "uncorrected_energy_eV": [0.0, 0.02, 0.06, -1.66, -2.95, -3.29, -3.38], "lengths_angstrom": {"Si146–Si158": [2.81, 2.81, 2.83, 3.12, 3.59, 3.82, 3.96], "Si146–H236": [3.88, 3.27, 2.54, 1.57, 1.47, 1.47, 1.47]}}, "r²SCAN": {"distance_along_it_angstrom": [0.0, 0.87, 1.96, 2.81, 3.86, 5.15, 5.85], "uncorrected_energy_eV": [0.0, 0.01, -1.19, -2.66, -3.2, -3.41, -3.44], "lengths_angstrom": {"Si146–Si158": [2.83, 2.85, 3.02, 3.42, 3.73, 3.91, 3.96], "Si146–H236": [3.6, 2.78, 1.69, 1.48, 1.47, 1.47, 1.47]}}}, "hydrogen's_vibrations_in_r²SCAN": {"moving_atoms_with_all_others_held": ["H236"], "harmonic_modes_per_cm": {"start": [96, 148, 174], "top": ["199i", 201, 360], "end": [824, 838, 2223]}, "zero_point_energy_to_add_eV": {"barrier": {"H": 0.009, "D": 0.006}, "reverse_barrier": {"H": -0.206, "D": -0.146}, "reaction_energy": {"H": 0.215, "D": 0.152}}}, "rates": {"about": "Estimates as (kT/h) exp(−barrier/kT), with any zero-point term above, and with no entropy or tunnelling. They are for atoms that already lie as at that end, so the supply of a reactant isn't in them. A barrier under 0.15 eV has none, nor has a path with no top between its ends, or an end that is held or that lies over a dip. The isotope ratio is from the harmonic partition functions of the modes above. An error of 0.1 eV is a factor of 18 at 125 °C, and of 6 at 400 °C.", "reverse at 125 °C": {"log10_per_second": {"HSE06": -28.1, "HISS": -30.3, "LC-ωPBE": -29.9, "r²SCAN": -28.1, "r²SCAN+rVV10": -27.8, "RPBE": -25.0}, "spread_in_decades": 5.3, "rate_over_that_with_D_for_every_moving_H": 4.4}, "reverse at 400 °C": {"log10_per_second": {"HSE06": -11.1, "HISS": -12.4, "LC-ωPBE": -12.2, "r²SCAN": -11.1, "r²SCAN+rVV10": -10.9, "RPBE": -9.3}, "spread_in_decades": 3.1, "rate_over_that_with_D_for_every_moving_H": 2.3}}, "electrons_in_HSE06": {"gap of amorphous Al₂O₃, eV": 5.44, "start": {"iao_charges": {"H236": 0.01, "Si158": 1.37, "Si146": 1.43}, "hirshfeld_spins": {"H236": 0.89}, "localised orbitals over the valence edge of amorphous Al₂O₃": [{"eV": 0.92, "spin": "down", "filling": 1.0, "largest_shares": {"Si158": 0.28, "Si146": 0.26, "O216": 0.12, "O222": 0.08}}, {"eV": 0.93, "spin": "up", "filling": 1.0, "largest_shares": {"Si158": 0.28, "Si146": 0.26, "O216": 0.12, "O222": 0.08}}, {"eV": 5.98, "spin": "down", "filling": 0.0, "largest_shares": {"Si158": 0.35, "Si146": 0.23, "O105": 0.09}}]}, "top": {"iao_charges": {"H236": 0.03, "Si158": 1.36, "Si146": 1.41}, "hirshfeld_spins": {"H236": 0.75}, "localised orbitals over the valence edge of amorphous Al₂O₃": [{"eV": 0.94, "spin": "down", "filling": 1.0, "largest_shares": {"Si146": 0.26, "Si158": 0.26, "O216": 0.11, "O222": 0.08}}, {"eV": 1.24, "spin": "up", "filling": 1.0, "largest_shares": {"Si158": 0.27, "H236": 0.21, "Si146": 0.19, "O216": 0.08}}, {"eV": 5.49, "spin": "down", "filling": 0.0, "largest_shares": {"H236": 0.31, "Si158": 0.28, "Si146": 0.11, "O105": 0.06}}]}, "end": {"iao_charges": {"H236": -0.2, "Si158": 1.39, "Si146": 1.61}, "hirshfeld_spins": {"Si158": 0.66}, "localised orbitals over the valence edge of amorphous Al₂O₃": [{"eV": 2.5, "spin": "up", "filling": 1.0, "largest_shares": {"Si158": 0.56, "O105": 0.09, "O216": 0.09, "O119": 0.09}}, {"eV": 5.78, "spin": "down", "filling": 0.0, "largest_shares": {"Si158": 0.5, "H236": 0.09, "O105": 0.08}}]}}, "ends_in_HSE06": {"start": [{"atom": "H236", "bonds_angstrom": {}}, {"atom": "Si158", "bonds_angstrom": {"O216": 1.609, "O119": 1.638, "O105": 1.717}, "bond_angles_degrees": [99.7, 101.5, 115.1]}, {"atom": "Si146", "bonds_angstrom": {"O222": 1.618, "O109": 1.627, "O78": 1.636}, "bond_angles_degrees": [98.9, 106.1, 107.4]}], "end": [{"atom": "H236", "bonds_angstrom": {"Si146": 1.471}}, {"atom": "Si158", "bonds_angstrom": {"O216": 1.624, "O105": 1.651, "O119": 1.653}, "bond_angles_degrees": [106.6, 109.1, 111.6]}, {"atom": "Si146", "bonds_angstrom": {"H236": 1.471, "O78": 1.603, "O222": 1.611, "O109": 1.627}, "bond_angles_degrees": [104.4, 109.4, 109.6, 109.7, 111.1, 112.5]}]}, "near_atoms_in_HSE06_angstrom": {"start": {"H236": [0.22, -0.66, 1.28], "O78": [0.41, -1.43, -1.91], "O119": [-0.25, 2.47, -0.11], "Si146": [-0.41, -0.16, -2.52], "Si158": [0.49, 2.32, -1.56], "O231": [-2.69, -0.82, 0.45], "O109": [-1.92, -0.6, -2.1], "O216": [2.0, 1.76, -1.5], "O184": [2.38, -2.09, -0.51], "Si152": [-3.14, -0.9, -1.12], "Si138": [1.45, -2.65, -1.72], "O209": [2.55, 0.86, 2.67], "Si157": [-1.06, 3.69, 0.6], "O222": [-0.3, -0.28, -4.13], "Si165": [3.3, 1.19, -2.24], "O229": [-0.93, 0.23, 4.09], "O215": [2.98, -0.15, -3.08], "O201": [-4.18, 0.29, -1.48], "O105": [0.75, 3.98, -1.92], "O61": [2.42, -2.71, -3.03], "O68": [0.58, -1.92, 4.45], "O88": [-0.84, 5.06, -0.26], "Si160": [0.63, 5.31, -0.93], "O117": [1.69, 5.24, 0.32], "O173": [3.87, 2.25, -3.31], "Si131": [-0.27, 0.32, -5.63], "O170": [-0.45, 1.93, -5.34]}, "top, those over 0.1 Å from the start": {"H236": [0.0, 0.0, 0.0]}, "end, those over 0.1 Å from the start": {"H236": [-0.93, 0.78, -2.19], "O78": [0.41, -1.32, -1.89], "O119": [-0.03, 2.82, -0.1], "Si146": [-0.79, -0.6, -2.67], "Si158": [0.72, 2.88, -1.57], "O231": [-2.68, -0.98, 0.36], "O109": [-2.11, -1.46, -2.27], "O216": [1.99, 1.86, -1.56], "O184": [2.32, -1.92, -0.32], "Si152": [-3.24, -1.3, -1.14], "Si138": [1.49, -2.45, -1.61], "Si157": [-0.96, 3.96, 0.61], "O222": [-0.52, -0.6, -4.26], "O201": [-4.16, -0.03, -1.59], "O105": [1.21, 4.44, -1.78], "O61": [2.44, -2.63, -2.91], "O88": [-0.77, 5.3, -0.29], "Si160": [0.76, 5.63, -0.76], "O117": [1.73, 5.48, 0.53], "O173": [3.81, 2.28, -3.41], "Si131": [-0.38, 0.2, -5.66], "O170": [-0.56, 1.8, -5.28]}}, "other_routes_in_r²SCAN": ["Its start had the H atom bonded to the stack, and not free.", "Its top lies 0.02 eV over the given one's, and in it Si146–Si158 doesn't change as named.", "Its top lies 0.01 eV over the given one's, and in it Si146–Si158 doesn't change as named.", "Its start had the H atom bonded to the stack, and not free."], "run_times": ["r²SCAN relaxation in our DFT code (235 atoms): 40 s on 16 vCPUs (AMD EPYC).", "r²SCAN single point with a search for lower states in our DFT code, 4 runs (235 atoms): 67 to 250 s each on 16 vCPUs (AMD EPYC, Intel Xeon).", "sketches of the reaction's routes from a model of springs: 3 s on 2 vCPUs (AMD EPYC).", "searches for saddles and their ends with a learned potential, and not DFT (235 atoms): 28 s on one shared H100.", "r²SCAN single point in our DFT code, 5 runs (235 atoms): 62 to 223 s each on 16 vCPUs (AMD EPYC, Intel Xeon, Intel Xeon 6975P-C).", "r²SCAN relaxation of a reaction's end in our DFT code, 11 runs (235 atoms): 95 to 537 s each on 16 vCPUs (AMD EPYC, Intel Xeon, Intel Xeon Platinum 8488C).", "search of the reaction's routes with the learned potential PET-MAD (235 atoms): 975 s on 16 vCPUs (AMD EPYC).", "r²SCAN elastic band in our DFT code, 3 runs (235 atoms): 1,515 to 3,581 s each on 16 vCPUs (Intel Xeon, Intel Xeon 6975P-C).", "r²SCAN relaxation of a reaction's end in our DFT code (234 atoms): 10 s on one H100.", "r²SCAN single point with a search for lower states in our DFT code (234 atoms): 12 s on one H100.", "HSE06 relaxation in our DFT code (235 atoms): 16 s on one H200.", "HSE06 single point with a search for lower states in our DFT code (235 atoms): 25 s on one H200.", "HSE06 relaxation of a reaction's end in our DFT code, 2 runs (235 atoms): 500 to 1,420 s each on 16 vCPUs (Intel Xeon).", "HSE06 elastic band in our DFT code (235 atoms): 3,289 s on 32 vCPUs (AMD EPYC).", "HSE06 single point with a search for lower states in our DFT code, 4 runs (234 to 235 atoms): 24 to 30 s each on one H100.", "HSE06 relaxation of a reaction's end in our DFT code (234 atoms): 14 s on one H100.", "HISS single point with a search for lower states in our DFT code, 4 runs (234 to 235 atoms): 38 to 43 s each on one H100.", "HISS single point with a search for lower states in our DFT code (235 atoms): 36 s on one H200.", "RPBE single point with a search for lower states in our DFT code, 4 runs (235 atoms): 105 to 296 s each on 16 vCPUs (AMD EPYC, Intel Xeon).", "RPBE single point with a search for lower states in our DFT code (234 atoms): 9 s on one H100.", "r²SCAN+rVV10 single point with a search for lower states in our DFT code, 4 runs (235 atoms): 94 to 227 s each on 16 vCPUs (AMD EPYC, Intel Xeon).", "r²SCAN+rVV10 single point with a search for lower states in our DFT code (234 atoms): 12 s on one H100.", "LC-ωPBE single point with a search for lower states in our DFT code, 4 runs (234 to 235 atoms): 48 to 71 s each on one H100.", "LC-ωPBE single point with a search for lower states in our DFT code (235 atoms): 2,562 s on 16 vCPUs (Intel Xeon 6975P-C).", "r²SCAN displacements of hydrogen in our DFT code, 3 runs (235 atoms): 204 to 367 s each on 16 vCPUs (AMD EPYC, Intel Xeon)."]}